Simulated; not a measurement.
{"step": "Ru(Me-amd)2(CO)2* + O* → Ru(CH3NC(CH3)NCH2)(Me-amd)(CO)2* + OH*", "covered_by": "O*, 12 in the cell, or 7.5 a nm²", "abbreviations": {"Me-amd": "N,N'-dimethylacetamidinate, C4H9N2"}, "face": "Ru(0001)", "about": "Part of a network of reactions for the thermal atomic layer deposition of Ru on itself. The slab was cut from the crystal at rev-vdW-DF2's lattice (a = 2.711, c = 4.276 Å), and is 6.4 Å thick, with its lowest 50% of atoms held. In rev-vdW-DF2's tests of this slab with Cl, CO and an adatom, a finer k-mesh than the energies' moved an energy of adsorption by up to 0.01 eV (0.5%), a wider cell (where the site was the same) by 0.01 eV (0.6%), and more held layers by 0.07 eV (3.3%), where the percentages are of those energies' mean size.", "method": "Plane-wave PAW DFT in our DFT code. rev-vdW-DF2 made the structures and vibrations, from starts that learned potentials proposed, and r²SCAN+rVV10, optB88-vdW and RPBE are single points on those structures. optB88-vdW is close kin to rev-vdW-DF2, so their agreement shows little. RPBE has no dispersion, so it binds large fragments too weakly, to the slab and to each other. A star marks what is adsorbed. Energies are electronic, with no zero-point energy unless they say so. PET-MAD ran with D3 dispersion. The slab is Ru100, with its lowest 50 atoms held, in a cell of 1.59 nm² by 27.5 Å, with a dipole correction. Its k-mesh is 2×2 shifted for structures and 3×3 shifted for energies, which are extrapolated from a Gaussian smearing of 0.2 eV. Each energy had a search for lower electronic states. rev-vdW-DF2's also tested for a magnet, and the other methods have spin only where it found one. In a bond or a structure the slab's atoms are marked (s) and the layer's (l), and z is from the slab's highest atom under the layer alone. Atoms count as bonded within 1.22 times the sum of their covalent radii plus 0.1 Å, and hollows of different stacking aren't told apart. Wavenumbers are with the slab held still, so by the reduced mass the stretch of a bond to one of its atoms is too low, by up to about half where that atom is much the lighter. The layer is held still too, so the stretch of a heavy atom's bond to one of its light atoms can be several times too low. The layer's copies are spectators, and whatever the equation names is added to them. Every structure has that same count, which stay whole on the slab but are arranged anew, and its energy is taken against the layer alone, as its own search arranged it, which needn't be the lowest way. What is added can squeeze the spectators into the rest of a small cell, which can cost more than on a wide face at this coverage. Only a metal atom that is added, bare or in a complex, may bond to spectators, and not if one of its ligands is their like. Any other bond to one counts as another species, and so as another step. Whether such a layer would form, or last at a process's temperature, isn't tested here. Each reactant and product is at its lowest found, in a cell of its own with the whole layer. But Ru(Me-amd)2(CO)2* was sought by landing the free molecule, so a lower form may lie behind a barrier. A path may pass through such a form, and the values still count from the given one.", "the_layer_alone_in_rev-vdW-DF2": {"copies_by_their_bonds": {"O to 3 Ru": 12}}, "search": "The learned potential PET-MAD began 18 scans and 40 guesses with the bonds half made, tried tops in 112 further arrangements of the spectators, and refined the lowest. A further search put DFT's top on the clean face among the spectators. Another search began from a low pose of Ru(Me-amd)2(CO)2* that DFT had relaxed. DFT tried only the lowest few paths, and a lower one may exist. Moves between sites, of the spectators too, are taken to be faster than the step.", "known_errors": ["Against 15 barriers of small molecules on Ru, Rh, Ir and NiAl, derived from measurements (three are those of functionals that match molecular beams, one of them RPBE), the mean absolute error was 0.41 eV (46% of the mean size) in rev-vdW-DF2, 0.50 (55%) in r²SCAN+rVV10, 0.35 (39%) in optB88-vdW and 0.16 (18%) in RPBE. On average rev-vdW-DF2 put the 7 from the gas 0.56 eV (77%) too low, the 5 splittings on the surface 0.29 eV (31%) too low and the 3 recombinations 0.28 eV (22%) too high. In rev-vdW-DF2, 29 differences between them of over 0.2 eV (0.87 on average) were 58% off, and 86% had the right sign. So rev-vdW-DF2 missed our pass mark (0.2 eV and 25%, with differences under 50% off and 85% right in sign). RPBE met it. Trends between faces are barely tested. No measured case had a halogen, a precursor or a large ligand, or was on Mo or a silicide.", "In all 26 whole reactions that were checked against tabulated enthalpies (of metal halides, carbonyls and RuO₄), all four methods put the way from the gaseous precursor to the film too far uphill, by a mean 1.6 to 1.9 eV a molecule (47% to 57% of the mean size). Their spread doesn't show this error, and how it's shared among the steps is unknown.", "That check is of clean faces. Among spectators only two values were checked, water's binding among O on Ru and CO's barrier to burning among O on Rh (with 0.44 of a layer, against the measured 0.5), and the mean absolute error was 0.18 eV (20% of the mean size) in rev-vdW-DF2, 0.33 (37%) in r²SCAN+rVV10, 0.18 (21%) in optB88-vdW and 0.27 (30%) in RPBE. These are too few for a pass.", "A lower arrangement may exist. A fragment that is no step's reactant has seldom had such a start.", "Of 161 random states and tops on covered faces, a search twice as long from another seed found one lower by over 0.1 eV for 29 (18%), by 1.12 eV at most, and only a higher one for 25. It found one for 1 of the 2 that had none.", "In 14 random cases with no spin in the narrower cells, VASP's r²SCAN+rVV10 gave the saddles' heights over their two ends within 0.008 eV of this program's on average (1.0% of their mean size), and 0.04 eV at worst."], "outcome": "The top is a saddle that was converged on DFT's forces, with a negative curvature along its mode. DFT relaxations from its two sides gave the structures before and after it. Those could stop at 0.05 eV/Å, so either may be a shelf and no true minimum.", "top_above_the_reactants_eV": {"covered": {"rev-vdW-DF2": 1.64, "r²SCAN+rVV10": 1.64, "optB88-vdW": 1.71, "RPBE": 1.81, "range": "0.17 eV, 10% of their mean size (0.07 eV without RPBE)"}, "clean": {"rev-vdW-DF2": 1.32, "r²SCAN+rVV10": 1.42, "optB88-vdW": 1.39, "RPBE": 1.39}}, "rise_of_the_top_from_the_clean_face_eV": {"rev-vdW-DF2": 2.27, "r²SCAN+rVV10": 2.29, "optB88-vdW": 2.21, "RPBE": 2.77, "range": "0.56 eV, 23% of their mean size (0.08 eV without RPBE)", "signs": "agree"}, "rates": {"about": "By transition-state theory, at kT/h over the highest in free energy of the top and the two sides, with no tunnelling, diffusion or count of equivalent paths. Where two fragments meet, a constant is per site, and is to be multiplied by both coverages. The adsorbate's atoms vibrate harmonically on a rigid slab, with imaginary modes and those under 50 cm⁻¹ raised to that, which understates the entropy of what is loosely bound. They leave out the layer's own vibrations and the entropy of its arrangements. The products apart have no energy here, so no rise to them is counted.", "°C": [200, 300, 400], "forward": {"rev-vdW-DF2_zero_point_change_to_the_top_eV": -0.12, "rev-vdW-DF2_prefactor_over_the_top_at_300_°C_per_s": "3.6e+12", "log10_rate_constant_per_s": {"rev-vdW-DF2": [-3.6, -0.8, 1.2], "r²SCAN+rVV10": [-3.6, -0.8, 1.2], "optB88-vdW": [-4.3, -1.4, 0.7], "RPBE": [-5.4, -2.3, 0.0], "range": [1.8, 1.5, 1.2], "range_without_RPBE": [0.7, 0.6, 0.5]}}}, "in_rev-vdW-DF2": {"apart": {"Ru(Me-amd)2(CO)2*": "Ru to 2 Ru; N to 1 Ru (×3); H to 1 Ru; N to 2 Ru; C to 1 Ru", "O*": "O to 3 Ru"}, "along_the_path": {"before": {"eV_against_the_top_on_the_structures_mesh": -1.02, "parting_C17–H18_Å": 1.12, "forming_H18–O36_Å": 3.08, "bonded": "Ru to 2 Ru; N to 1 Ru (×3); H to 1 Ru; N to 2 Ru; C to 1 Ru; O to 3 Ru"}, "top": {"eV_against_the_top_on_the_structures_mesh": 0.0, "parting_C17–H18_Å": 1.32, "forming_H18–O36_Å": 1.37, "bonded": "Ru to 2 Ru; N to 1 Ru (×3); C to 1 Ru (×2); N to 2 Ru; O to 2 Ru"}, "after": {"eV_against_the_top_on_the_structures_mesh": -0.93, "parting_C17–H18_Å": 2.26, "forming_H18–O36_Å": 0.98, "bonded": "Ru to 2 Ru; N to 1 Ru (×3); C to 1 Ru (×2); N to 2 Ru; O to 2 Ru"}}, "at_the_top": {"bonds_to_the_slab_Å": {"Ru1–Ru(s)": [2.75, 2.83], "N6–Ru(s)": [2.14], "N12–Ru(s)": [2.2], "C17–Ru(s)": [2.39], "N21–Ru(s)": [2.12, 2.19], "N27–Ru(s)": [2.19], "C34–Ru(s)": [2.11], "O36–Ru(s)": [2.01, 2.01]}, "own_bonds_Å": {"C2–N6": 1.48, "N6–C7": 1.32, "C7–C8": 1.5, "Ru1–N12": 2.19, "C7–N12": 1.4, "N12–C13": 1.49, "C17–H18": 1.32, "C17–N21": 1.47, "Ru1–C22": 2.16, "N21–C22": 1.42, "C22–C23": 1.5, "Ru1–N27": 2.19, "C22–N27": 1.38, "N27–C28": 1.47, "Ru1–C32": 1.86, "C32–O33": 1.17, "Ru1–C34": 2.0, "C34–O35": 1.18}, "bader_charge_e": -1.15, "bader_charges_e": {"Ru1": 0.73, "C2": 0.29, "N6": -1.09, "C7": 0.94, "C8": 0.02, "N12": -1.01, "C13": 0.29, "C17": 0.04, "N21": -0.99, "C22": 0.68, "C23": 0.03, "N27": -1.01, "C28": 0.31, "C32": 0.87, "O33": -1.12, "C34": 0.75, "O35": -1.08, "O36": -0.85}, "work_function_eV": {"the_layer_alone": 6.06, "with_it": 4.81}, "wavenumbers_cm-1": "1389i 58 66 82 97 109 111 128 134 145 150 165 179 186 221 229 232 233 244 246 274 284 293 309 319 328 357 366 376 380 397 405 437 438 448 462 476 484 491 512 521 531 539 549 555 575 602 612 646 769 787 922 929 991 1002 1005 1009 1056 1071 1078 1080 1085 1089 1094 1110 1117 1131 1206 1239 1256 1326 1349 1356 1367 1381 1396 1401 1411 1418 1419 1434 1435 1440 1446 1450 1465 1466 1502 1540 1775 1926 2922 2926 2938 2941 2957 2969 2999 3005 3017 3018 3024 3039 3076 3088 3093 3100 3104", "to_the_nearest_spectators_Å": ["H30–O(l) 2.11", "H16–O(l) 2.24", "H14–O(l) 2.39"], "structure_Å": "Ru1 0.00 0.00 2.32; C2 -3.61 2.60 2.80; H3 -4.44 2.07 2.31; H4 -3.55 2.23 3.83; H5 -3.86 3.67 2.81; N6 -2.36 2.35 2.05; C7 -1.23 2.58 2.68; C8 -1.19 3.33 3.99; H9 -0.74 2.74 4.80; H10 -0.57 4.23 3.85; H11 -2.18 3.67 4.30; N12 -0.01 2.18 2.13; C13 1.18 2.74 2.83; H14 2.09 2.33 2.38; H15 1.18 2.47 3.89; H16 1.21 3.84 2.73; C17 -3.37 -0.63 2.13; H18 -4.59 -0.80 1.63; H19 -3.17 0.35 2.56; H20 -3.80 -1.27 2.92; N21 -2.15 -1.24 1.61; C22 -1.25 -1.74 2.59; C23 -1.82 -2.25 3.88; H24 -2.48 -3.11 3.65; H25 -1.04 -2.59 4.57; H26 -2.41 -1.49 4.40; N27 -0.04 -2.17 2.08; C28 0.83 -2.94 3.00; H29 0.80 -2.53 4.02; H30 1.86 -2.87 2.65; H31 0.52 -4.00 3.00; C32 0.17 0.10 4.17; O33 0.29 0.17 5.33; C34 1.97 -0.12 2.05; O35 2.90 -0.16 2.78; O36 -5.85 -1.33 1.52; Ru(s) -1.25 -0.26 -0.12; Ru(s) 1.58 -0.17 -0.02; Ru(s) -2.54 2.15 -0.07; Ru(s) 0.16 2.13 -0.07; Ru(s) -3.90 -0.19 -0.16; Ru(s) -2.51 -2.49 -0.06; Ru(s) 0.18 -2.52 -0.07; Ru(s) -5.29 -2.47 -0.04; Ru(s) -6.54 -0.26 -0.02; O(l) 2.79 -4.07 1.19; O(l) 0.25 5.14 1.17; O(l) 4.09 2.91 1.21"}}, "notes": ["Some of the clean face's values are from a cell of another width."], "run_times": ["a search for a fragment's layers with the learned potential PET-MAD (137 atoms): 3,325 s on 16 vCPUs (AMD EPYC).", "anneals by molecular dynamics, and relaxations with a learned potential, and not DFT (112 atoms): 113 s on one shared H100.", "relaxations with a learned potential, and not DFT (112 atoms): 1 s on one shared H100.", "rev-vdW-DF2 relaxation of a slab in our DFT code, 4 runs (112 atoms): 83 to 99 s each on 16 vCPUs (AMD EPYC).", "rev-vdW-DF2 single point on a slab in our DFT code, with a search for lower electronic states, 3 runs (112 atoms): 66 to 700 s each on 16 vCPUs (AMD EPYC).", "a search for a fragment's poses with the learned potential PET-MAD (135 atoms): 962 s on 16 vCPUs (AMD EPYC).", "a search for a step's saddles with the learned potential PET-MAD, 4 runs (136 to 148 atoms): 336 to 3,588 s each on 16 vCPUs (AMD EPYC, Intel Xeon).", "a search for a fragment's poses among spectators with the learned potential PET-MAD (147 atoms): 2,146 s on 16 vCPUs (Intel Xeon).", "rev-vdW-DF2 search for a saddle and its ends in our DFT code, with the learned potential PET-MAD choosing the steps, 2 runs (148 atoms): 1,822 to 6,000 s each on 16 vCPUs (AMD EPYC, Intel Xeon).", "r²SCAN+rVV10 single point on a slab in our DFT code, with a search for lower electronic states, 2 runs (112 to 148 atoms): 411 to 496 s each on 16 vCPUs (AMD EPYC).", "optB88-vdW single point on a slab in our DFT code, with a search for lower electronic states, 2 runs (112 to 148 atoms): 93 to 159 s each on 16 vCPUs (AMD EPYC).", "RPBE single point on a slab in our DFT code, with a search for lower electronic states, 2 runs (112 to 148 atoms): 111 to 372 s each on 16 vCPUs (AMD EPYC, Intel Xeon).", "a run of our DFT code that needed more memory (148 atoms): 354 s on 16 vCPUs (AMD EPYC).", "rev-vdW-DF2 single point on a slab in our DFT code, with a search for lower electronic states (148 atoms): 1,031 s on 32 vCPUs (Intel Xeon).", "rev-vdW-DF2 force constants of an adsorbate by finite differences in our DFT code, 6 runs (148 atoms): 1,776 to 4,020 s each on 16 vCPUs (AMD EPYC, Intel Xeon)."]}